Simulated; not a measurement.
{"formula": "Ti2NiP5", "space_group": "Pnma", "property": "orbital make-up of the electronic states", "method": {"name": "r²SCAN, with Löwdin's projections of the states", "program": "our DFT code", "known_error": "In our tests on 61 crystals, our DFT code and VASP agreed within 0.05 eV on a centre and 1 point on a share nine times in ten, but another choice of orbitals often changes a share by 10 to 60% of itself, and typically moves a centre by 0.1 eV, or by 0.3 for an early metal's d and 0.7 for a metal's p."}, "notes": ["Our DFT code projects the states on free atoms' orbitals, made orthogonal by Löwdin's method, and our own script averages over energy, so counts and shares are approximate.", "A shell's centre is the mean energy of the middle 80% of its filled states, over all its element's atoms, and its marks are the means around their 10% and 90% points. Its count includes its share of the bonds, so a formally empty shell has one too.", "Energies are from the Fermi level, and states are counted down to −12 eV, or −17 for Ti 3d and P 3p. A shell may have gaps between its marks, so its centre is a mean and needn't be a level. Weight in a distant band can pull a mark far out, and the centre too.", "Densities of states are of both spins, and are converged to about 5%, except beside narrow peaks and in dips. Those at the Fermi level are averaged over about 0.1 eV, so beside a steep edge they take in its tail.", "The rest of the states lies in shells that aren't named, such as most elements' outer s, or in no orbital, as between the atoms. Most metals' empty p shells aren't projected on, so their neighbours' counts and shares take in part of that weight."], "values": {"filled_shells": {"Ti 3d": {"electrons_per_atom": 3.0, "centre_eV": -2.48, "lower_mark_eV": -7.2, "upper_mark_eV": -0.5}, "Ni 3d": {"electrons_per_atom": 8.8, "centre_eV": -2.75, "lower_mark_eV": -4.7, "upper_mark_eV": -1.3}, "P 3p": {"electrons_per_atom": 3.6, "centre_eV": -4.35, "lower_mark_eV": -9.0, "upper_mark_eV": -1.5}}, "states_at_the_fermi_level_per_eV_per_atom": 0.24, "mean_states_per_eV_per_atom_in_ranges_from_the_fermi_level": {"−1.5 to 0 eV": 0.46, "−0.3 to 0 eV": 0.23, "0 to 0.3 eV": 0.2, "0 to 1.5 eV": 0.38}, "shares_at_the_fermi_level_percent": {"Ti 3d": 47, "P 3p": 28, "Ni 3d": 15, "the rest": 10}, "states_at_the_fermi_level_per_eV_per_atom_of_its_element": {"Ti 3d": 0.45, "Ni 3d": 0.28, "P 3p": 0.11}}, "structure": {"cell": {"a": 11.128, "b": 3.323, "c": 12.413}, "sites": [["Ti", "4c", 0.0964, 0.25, 0.234], ["Ti", "4c", 0.344, 0.25, 0.401], ["Ni", "4c", 0.3451, 0.25, 0.1709], ["P", "4c", 0.0666, 0.25, 0.0353], ["P", "4c", 0.0736, 0.25, 0.769], ["P", "4c", 0.2829, 0.25, 0.6131], ["P", "4c", 0.3241, 0.25, 0.8742], ["P", "4c", 0.4375, 0.25, 0.018]], "relaxed_in": "r²SCAN", "starting_structure": "a calculated one from the Materials Project"}, "ground_state": {"method": "r²SCAN", "program": "our DFT code", "energy_above_hull_meV_per_atom": 0, "magnetic_order": "none"}, "notes_on_the_results": {"notes": ["Within 1.5 eV of the Fermi level the density of states, per eV and atom and averaged over about 0.1 eV, is highest (0.77) at the lower end of that range. Within 1.5 eV of the Fermi level it is lowest (0.15) at +0.30 eV."]}, "run_times": {"this_property": ["Our DFT code, r²SCAN single point with density of states (32 atoms, 132 k-points, 720-point k-mesh for the density of states): 1.9 min on 16 vCPUs (AMD EPYC)."]}}